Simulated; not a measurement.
{"formula": "AuNpN", "space_group": "P4/nmm", "property": "optical response and colour of a metal", "method": {"name": "r²SCAN", "program": "dft", "known_error": "In our tests on 21 metals, its reflectance near 633 nm missed the measured one by 4 percentage points in the median, but by 19 to 28 in copper, TiN and AuAl₂, and in an earlier test by 38 in VN."}, "notes": ["The spectrum is that of independent particles, without local fields or spin–orbit coupling. The free electrons' damping isn't calculated, but taken as 0.1 eV. The transitions between bands are smeared by 0.1 eV, and their lifetimes, which would smooth peaks and dips, are left out.", "A reflectance is a flat surface's at normal incidence, and the colour is that of its mirror reflection in daylight. They and ε are means over polarisations. The film is free-standing and has that mean ε, and the sunlight is AM1.5G. The sphere is far smaller than the wavelength, and a value for a range is a mean over photon energy.", "r²SCAN puts the filled d bands of Au too high, so any transitions from them begin too low, in a true metal by some tenths of an eV. These are the figures of the magnetic order that is given, and can change much with that order. The plasma energy and colour can be far off if the moments are false. Correlation, which makes the electrons of a narrow f band heavier, is left out, so the real plasma energies are probably lower. r²SCAN misplaces the f levels of Np, so the transitions from or to them are unreliable.", "The lowest plasmon is taken as the first energy at which ε₁ rises through zero with an ε₂ under 2, or under 5 if that zero is sharp. The strongest peak of energy loss can lie far higher. Over 8 eV ε₁ often grazes zero, so the plasmon can be many eV wide, and another zero could have counted. Its energy hasn't been tested against measurement.", "The remaining notes are on the crystal's structure and ground state.", "A partly filled 5f shell has several states in r²SCAN, and a calculation can end in one that is up to 0.1 eV per atom above the lowest, with another gap and another ranking of the magnetic orders. In our tests, r²SCAN's volumes for metals with moments on uranium, plutonium or americium ran from 6% too small to 15% too large.", "The ground state's moments on neptunium are the spins alone, without the orbital moments that spin–orbit coupling brings. The real moments on neptunium, and their order, may be quite different, and in many such metals they vanish.", "DFT can miss strong correlation in the 5f bands of neptunium, so the real states at the Fermi level may be quite different.", "r²SCAN can give a metal moments that are too large, or that the real one lacks, and can choose the wrong order."], "structure": {"origin_choice": 2, "cell": {"a": 3.903, "c": 7.151}, "sites": [["Au", "2c", 0.25, 0.25, 0.4167], ["Np", "2c", 0.25, 0.25, 0.8458], ["N", "2a", 0.75, 0.25, 0]], "relaxed_in": "r²SCAN", "starting_structure": "a calculated one from the Alexandria database"}, "values": {"unscreened_plasma_energy_of_free_electrons_eV": 2.25, "least_unscreened_plasma_energy_over_polarisations_eV": 0.84, "polarisation_of_plasmon_and_onset": "across c", "lowest_plasmon_eV": 14.55, "interband_onset_eV": null, "reflectance_percent": {"450 nm": 39, "550 nm": 42, "633 nm": 51, "650 nm": 51}, "permittivity_at_633_nm": {"ε1": 2.1, "ε2": 18}, "interband_ε2": {"0.5 eV": 25, "0.75 eV": 18, "1 eV": 20, "1.25 eV": 20, "1.5 eV": 18, "2 eV": 17, "3 eV": 10, "5 eV": 8.9}, "colour_CIELAB": {"L*": 72, "a*": 5, "b*": 6, "C*": 8}, "sunlight_absorbed_by_an_opaque_piece_percent": 53, "daylight_through_a_10_nm_film_percent": 33, "width_of_hyperbolic_range_eV": 0.0, "absorption_of_a_small_sphere_in_water_um2_per_um3": {"400 to 700 nm": 16, "700 to 1350 nm": 4.4}, "mean_interband_ε2_from_800_to_2500_nm": 20}, "ground_state": {"method": "r²SCAN", "program": "dft", "energy_above_hull_meV_per_atom": 0, "magnetic_order": "ferromagnetic"}, "notes_on_the_results": {"notes": ["The free electrons' plasma energy is 2.25 eV (2.7 across c and 0.8 along c). The plasmon is given for light polarised across c, where the crystal conducts best. That polarisation's ε₁ first rises through zero at 0.49 eV, but with an ε₂ of 37 that is too damped to count as a plasmon. The lowest zero that is sharp, or has little loss, is the plasmon at 14.55 eV.", "Up to 8 eV, the mean ε₂ of the transitions between bands has a local peak of 26 at 0.4 eV. For light polarised across c, the ε₂ of the transitions between bands is already over 1 at 0.3 eV, the lowest energy that is looked at, so no onset is given. A clear window, in which it stays under 1 just above the plasmon, is looked for only where the plasmon lies under 5 eV.", "At 633 nm, by axis, ε is −1.4 + 19i across c and 9.2 + 15i along c. Depending on the polarisation, it reflects 54% across c and 44% along c, a contrast of 11 points by the unrounded values.", "The absorption of a small sphere of it in water has no strong, clear peak between 0.5 and 5 eV, but rises to 51 μm² per μm³ by 5 eV. The sphere's plasmon needs ε₁ near −3.5 and a small ε₂.", "From 4.47 eV to 5.41 eV, ε₁ is negative for one polarisation and positive for another, and that is the widest of several such stretches. But to count as hyperbolic it has to be larger in size than ε₂ in both, and no such range is 0.05 eV wide. Within that stretch it comes nearest at 5.26 eV, where ε is −1.1 + 7.9i across c and 1.5 + 11i along c."]}, "run_times": {"this_property": ["r²SCAN single point with independent-particle optics (6 atoms, 810 k-points, 57 empty bands, k·p interpolation between the k-points, spin-polarised): 29 min on 4 vCPUs (AMD EPYC)."]}}